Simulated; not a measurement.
{"formula": "Ti6CrRh5", "space_group": "Cmmm", "property": "optical response and colour of a metal", "method": {"name": "r²SCAN", "program": "dft", "known_error": "In our tests on 21 metals, its reflectance near 633 nm missed the measured one by 4 percentage points in the median, but by 19 to 28 in copper, TiN and AuAl₂, and in an earlier test by 38 in VN."}, "notes": ["The spectrum is that of independent particles, without local fields or spin–orbit coupling. The free electrons' damping isn't calculated, but taken as 0.1 eV. The transitions between bands are smeared by 0.1 eV, and their lifetimes, which would smooth peaks and dips, are left out.", "A reflectance is a flat surface's at normal incidence, and the colour is that of its mirror reflection in daylight. They and ε are means over polarisations. The film is free-standing and has that mean ε, and the sunlight is AM1.5G. The sphere is far smaller than the wavelength, and a value for a range is a mean over photon energy. The dip is the lowest clear local minimum from 390 to 750 nm, and its place is only rough.", "The lowest plasmon is taken as the first energy at which ε₁ rises through zero with an ε₂ under 2, or under 5 if that zero is sharp. The strongest peak of energy loss can lie far higher. Over 8 eV ε₁ often grazes zero, so the plasmon can be many eV wide, and another zero could have counted. Its energy hasn't been tested against measurement.", "The remaining notes are on the crystal's structure and ground state.", "r²SCAN puts the magnetic metals Cr, Fe and Co too low in energy beside many of their compounds, so one that has been made can seem unstable, most of all where that element is among its competing phases."], "values": {"unscreened_plasma_energy_of_free_electrons_eV": 4.02, "least_unscreened_plasma_energy_over_polarisations_eV": 3.36, "polarisation_of_plasmon_and_onset": "along c", "lowest_plasmon_eV": 10.57, "interband_onset_eV": null, "reflectance_percent": {"450 nm": 47, "550 nm": 58, "633 nm": 60, "650 nm": 59}, "permittivity_at_633_nm": {"ε1": 0.45, "ε2": 30}, "dip_in_reflectance": {"wavelength_nm": 420, "reflectance_percent": 45}, "interband_ε2": {"0.5 eV": 53, "0.75 eV": 30, "1 eV": 27, "1.25 eV": 30, "1.5 eV": 31, "2 eV": 29, "3 eV": 16, "5 eV": 12}, "colour_CIELAB": {"L*": 81, "a*": -2, "b*": 10, "C*": 10}, "sunlight_absorbed_by_an_opaque_piece_percent": 41, "daylight_through_a_10_nm_film_percent": 18, "width_of_hyperbolic_range_eV": 0.0, "absorption_of_a_small_sphere_in_water_um2_per_um3": {"400 to 700 nm": 12, "700 to 1350 nm": 4.3}, "mean_interband_ε2_from_800_to_2500_nm": 32}, "structure": {"cell": {"a": 4.297, "b": 12.901, "c": 6.272}, "sites": [["Ti", "4k", 0, 0, 0.242], ["Ti", "8n", 0, 0.337, 0.2465], ["Cr", "2b", 0.5, 0, 0], ["Rh", "2c", 0.5, 0, 0.5], ["Rh", "4i", 0, 0.1681, 0], ["Rh", "4j", 0, 0.1673, 0.5]], "relaxed_in": "r²SCAN", "starting_structure": "a calculated one from the Alexandria database"}, "ground_state": {"method": "r²SCAN", "program": "dft", "energy_above_hull_meV_per_atom": 11, "magnetic_order": "none"}, "notes_on_the_results": {"notes": ["The free electrons' plasma energy is 4.02 eV (3.6 along a, 3.4 along b and 4.9 along c). The plasmon is given for light polarised along c, where the crystal conducts best. That polarisation's ε₁ first rises through zero at 1.20 eV, but with an ε₂ of 26 that is too damped to count as a plasmon. The lowest zero that is sharp, or has little loss, is the plasmon at 10.57 eV.", "Up to 8 eV, the mean ε₂ of the transitions between bands has a local peak of 24 at 3.6 eV. For light polarised along c, the ε₂ of the transitions between bands is already over 1 at 0.3 eV, the lowest energy that is looked at, so no onset is given. A clear window, in which it stays under 1 just above the plasmon, is looked for only where the plasmon lies under 5 eV.", "At 633 nm, by axis, ε is −0.97 + 29i along a, −2.9 + 34i along b and 5.2 + 28i along c. Depending on the polarisation, it reflects 60% along a, 63% along b and 56% along c, a contrast of 7 points.", "Between 0.5 and 5 eV, a small sphere of it in water absorbs with its most prominent peak at 2.72 eV, where its cross-section for each volume is 17 μm² per μm³ and ε is 0.70 + 15i for the polarisation that absorbs most. By 5 eV that cross-section has risen further, to 38. The sphere's plasmon needs ε₁ near −3.5 and a small ε₂.", "From 1.88 eV to 2.25 eV, ε₁ is negative for one polarisation and positive for another, and that is the widest of several such stretches. But to count as hyperbolic it has to be larger in size than ε₂ in both, and no such range is 0.05 eV wide. Within that stretch it comes nearest at 2.01 eV, where ε is −1.5 + 28i along a, −4.3 + 32i along b and 3.7 + 27i along c."]}, "run_times": {"this_property": ["r²SCAN single point with independent-particle optics (12 atoms, 360 k-points, 180-point k-mesh for the optics, 202 bands, k·p interpolation between the k-points): 3.2 min on 4 vCPUs (AMD EPYC)."]}}